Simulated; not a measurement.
{"formula": "MnZr(BO3)2", "space_group": "R-3", "property": "surface energy and band edges", "of": {"face": "(0 1 -1 2)", "termination": "half a plane of O, with half a plane of B2O2 at 1.10 Å, half a plane of O at 2.10 Å and MnZr at 2.90 Å beneath it as cut"}, "method": {"name": "r²SCAN+U (U = 1.7 eV on Mn) on a slab, with HSE06 for the band edges that are marked so", "program": "dft", "known_error": "Magnets with a gap are untested, and on ten faces of other crystals ionisation energies were on average 0.8 eV too low in r²SCAN and 0.4 eV off in HSE06, and up to 1.7 and 1.1 too low. No slab in those tests had a U."}, "notes": ["The slab was started in the crystal's magnetic order, and no other was tried at the face.", "The moments are sizes, for each element's outermost atoms, however deep those lie. Each is within a sphere whose radius is about 0.4 of its atom's shortest bond, so a change in that bond at the face changes the value by that alone.", "The cut isn't flat, but goes round some atoms.", "The cut breaks 14.1 Mn–O (2.22 Å) and 7.1 Zr–O (2.11 Å) bonds per nm², for the two new faces together.", "With a U, the d or f electrons at a face may have several states, and no other was sought.", "The slab is bare and stoichiometric. A learned potential (PET-OMat) chose its cut and starting positions, from which r²SCAN+U relaxed it, with its middle held. A reconstruction may have been missed.", "The remaining notes are on the crystal's structure and ground state.", "In our tests on oxides of divalent Mn or Ni, the gap in r²SCAN with a U was mostly too narrow, by up to 1.8 eV.", "r²SCAN+U can choose the wrong magnetic order, or give one to a crystal that really has none."], "caution": "Some of these results are doubtful; see the notes after them.", "values": {"surface_energy_J_per_m2": 0.78, "ionisation_energy_eV": 6.88, "electron_affinity_eV": 3.19, "ionisation_energy_hse06_eV": 7.6, "electron_affinity_hse06_eV": 2.83, "gap_at_face_eV": 3.69, "tensile_surface_stress_averaged_over_directions_N_per_m": 0.7, "outer_atoms_move_out_from_slab_middle_A": {"O": -1.88}, "moment_within_spheres_of_topmost_atoms_μB": {"Mn": 4.23}, "their_moment_within_spheres_in_the_crystal_μB": {"Mn": 4.33}}, "structure": {"cell": {"a": 4.829, "c": 15.471}, "sites": [["Mn", "3a", 0, 0, 0], ["Zr", "3b", 0, 0, 0.5], ["B", "6c", 0, 0, 0.2487], ["O", "18f", 0.0137, 0.2917, 0.2478]], "relaxed_in": "r²SCAN+U (U = 1.7 eV on Mn)", "starting_structure": "a calculated one from the Open Quantum Materials Database", "slab": {"atoms": 100, "thickness_A": 18.4, "surface_cell": {"a": 5.86, "b": 9.66, "gamma": 90.0}}}, "ground_state": {"method": "r²SCAN+U", "program": "dft", "energy_above_hull_meV_per_atom": 9, "magnetic_order": "antiferromagnetic"}, "notes_on_the_results": {"notes": ["Relaxing moves O atoms by up to 2.2 Å, so the values are of a face that has rearranged, and may no longer end as it was cut."]}, "run_times": {"this_property": ["The learned potential PET-OMat, first guess at the structure, which DFT may not use (20 atoms): 10 s on 4 vCPUs (AMD EPYC).", "The learned potential PET-OMat, screening and relaxations of candidate slabs, 4 runs: from 2.3 min (at most 96 atoms, 1 face) to 11 min (at most 200 atoms, 6 faces) on 16 vCPUs, summing to 20 min.", "r²SCAN+U relaxation in a fixed cell, 6 runs (spin-polarised, cell with vacuum): from 59 s (60 atoms, 6 k-points, 6 steps) to 1.9 min (100 atoms, 6 k-points, 6 steps) on 16 vCPUs, summing to 8.8 min.", "r²SCAN+U single point, 12 runs (spin-polarised): from 9 s (20 atoms, 81 k-points) to 3.1 min (100 atoms, 12 k-points, cell with vacuum) on 16 vCPUs, summing to 12 min.", "r²SCAN+U single point with band energies, 4 runs (spin-polarised): from 11 s (20 atoms, 48 k-points, bands at 1 k-point) to 4.2 min (120 atoms, 9 k-points, bands at 14 k-points, cell with vacuum) on 16 vCPUs (Intel Xeon), summing to 11 min.", "r²SCAN+U single point with band energies (20 atoms, 24 k-points, bands at 1 k-point, spin-polarised): 16 s on 4 vCPUs (Intel Xeon).", "HSE06 single point with band energies (20 atoms, 24 k-points, bands at 2 k-points, spin-polarised): 52 s on 16 vCPUs (Intel Xeon).", "HSE06 single point, 3 runs (spin-polarised, cell with vacuum): from 2.2 min (60 atoms, 6 k-points) to 4.7 min (80 atoms, 4 k-points) on 16 vCPUs, summing to 9.4 min.", "Together these used 17 vCPU-hours.", "These runs were for 3 cuts of its faces together."]}}